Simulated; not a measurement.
{"material": "amorphous B₄₄Si₃₉Ca₁₇ oxide", "nominal_atomic_percent": {"B": 16.86, "Ca": 6.51, "O": 61.69, "Si": 14.94}, "how_its_cells_were_made": "The learned potential PET-MAD-S 1.6 cooled 6 melts of about 100 atoms (starting temperature 3700 to 4500 K) at 100 to 120 K/ps, with its pressure corrected to DFT's, to 45% of their starting temperature, and then to 300 K in a few ps. VASP, in r²SCAN+rVV10 without spin, then relaxed each glass's atoms and volume at 0 K. Springs kept the hot anions from pairing. So fast a quench leaves more disorder than a real glass has, and the composition may really crystallise or unmix.", "caution": "Some of these results are doubtful; see the notes after them.", "cell": "Number 1 of 6. One cell's values scatter about the glass's.", "atoms_in_the_cell": {"B": 16, "Ca": 6, "O": 60, "Si": 15}, "structure": {"method": "A learned potential's quench, last relaxed in r²SCAN+rVV10 by our DFT code.", "cubic_cell_side_angstrom": 10.751, "positions_angstrom": {"B": [[8.63, 1.62, 10.43], [8.15, 5.29, 5.2], [3.35, 4.6, 1.33], [9.17, 5.43, 0.89], [4.88, 6.26, 0.22], [0.55, 9.18, 7.82], [6.72, 0.12, 10.29], [4.58, 2.89, 2.57], [9.75, 2.56, 1.67], [1.61, 5.99, 4.77], [5.02, 0.24, 8.24], [1.29, 1.63, 10.49], [5.19, 2.54, 7.01], [7.31, 3.04, 8.09], [7.49, 10.17, 4.88], [9.07, 10.19, 10.35]], "Ca": [[0.23, 7.73, 0.16], [1.62, 2.02, 3.32], [2.86, 7.9, 8.74], [7.65, 8.73, 1.4], [10.35, 1.6, 7.19], [4.36, 5.22, 8.02]], "O": [[9.16, 1.86, 2.66], [7.91, 5.26, 6.54], [3.46, 3.32, 1.86], [6.2, 6.78, 0.41], [8.07, 9.26, 3.69], [0.2, 3.27, 1.9], [5.75, 2.88, 5.76], [7.75, 9.84, 10.07], [10.44, 5.22, 0.18], [10.13, 9.91, 7.45], [8.0, 4.72, 0.4], [1.09, 2.94, 10.22], [5.09, 5.41, 5.45], [6.07, 3.38, 8.12], [2.07, 5.6, 8.45], [8.93, 7.58, 7.46], [8.5, 2.7, 7.99], [10.09, 7.78, 2.85], [9.73, 9.5, 0.52], [5.65, 10.7, 9.38], [7.57, 5.97, 8.89], [4.97, 7.97, 4.57], [2.67, 3.07, 4.86], [2.15, 1.14, 6.66], [8.29, 0.65, 4.87], [3.9, 10.18, 7.94], [1.32, 0.98, 0.99], [9.31, 5.36, 2.28], [3.74, 0.31, 0.57], [10.07, 8.6, 5.3], [4.27, 6.51, 9.84], [3.53, 10.13, 5.25], [5.22, 3.8, 3.32], [3.84, 3.1, 7.26], [6.12, 10.39, 4.65], [8.77, 6.91, 0.4], [0.82, 5.78, 3.65], [2.87, 6.43, 4.53], [10.39, 10.46, 3.45], [9.17, 6.07, 4.75], [4.41, 9.81, 2.79], [1.07, 5.81, 5.99], [9.51, 0.69, 9.85], [9.29, 2.58, 0.41], [1.19, 3.46, 7.13], [6.24, 10.52, 0.98], [10.15, 5.28, 7.96], [1.78, 0.71, 9.57], [4.44, 5.4, 1.21], [7.3, 1.46, 10.39], [5.33, 1.18, 7.32], [2.12, 9.0, 0.13], [4.93, 1.59, 2.52], [7.73, 9.49, 6.14], [10.64, 1.87, 4.9], [7.35, 4.57, 4.38], [1.69, 9.38, 7.03], [0.56, 8.28, 8.77], [3.96, 7.16, 6.92], [2.11, 4.96, 0.89]], "Si": [[9.13, 8.9, 6.6], [4.8, 9.57, 4.36], [4.21, 6.79, 5.4], [0.76, 4.1, 0.57], [0.96, 5.1, 7.45], [7.51, 6.1, 10.49], [2.87, 10.43, 6.69], [4.86, 0.18, 1.71], [5.83, 4.12, 4.76], [8.72, 6.02, 7.72], [2.27, 10.56, 0.16], [2.5, 2.74, 6.39], [9.68, 9.05, 3.8], [9.58, 1.07, 4.02], [10.04, 6.21, 3.4]]}}, "density": {"method": "The volume that VASP's r²SCAN+rVV10 gave after the learned potential's quench.", "known_error": "It was 4% from the measured density (root mean square) in 45 oxide glasses and dense films.", "g_per_cm3": 2.4}, "thermal_conductivity": {"method": "Calculated by the harmonic theory of Allen and Feldman, in r²SCAN+rVV10 without spin, by our plane-wave PAW DFT code. That relaxed the cell's atoms again at its volume, to 0.003 eV/Å, and found its force constants by perturbation theory, at 500 eV and Γ. They were interpolated to 4×4×4 wavevectors, with the long-ranged forces of the Born charges. A mode's diffusivity sums its couplings to the others by the heat flux, and we gave that sum's delta function a Gaussian's standard deviation of 1.7 meV, which is four spacings of the lower half of the modes. The modes have Bose–Einstein statistics, and the structure is frozen at every temperature. Anharmonicity, the long free paths of sound waves, any electrons' heat and a film's interfaces are left out.", "known_error": "It usually reads low, and it failed its check on films. For about 55 bulk oxide glasses at room temperature, it gave a median 0.8 of the measured value, and 0.65 to 1.1 for eight in ten. About a quarter of those were measured as diffusivities, which we multiplied by our own heat capacities. For 19 oxide and nitride films the median was 0.8 too, but that range was 0.5 to 1.6, and it predicted the changes between one laboratory's films no better than assuming none. In–Zn and In–Ga–Zn oxides read 0.45 to 0.75, and no oxide of Hf or Zr could be checked. Other temperatures are nearly unchecked, and the cold values can be much lower still, as Si₃N₄'s was at 100 K.", "at_300_k_w_per_m_k": 0.754, "along_x_y_and_z_at_300_k_w_per_m_k": [0.863, 0.698, 0.702], "by_temperature_w_per_m_k": {"100 K": 0.389, "150 K": 0.529, "200 K": 0.627, "250 K": 0.699, "300 K": 0.754, "400 K": 0.833, "500 K": 0.885, "600 K": 0.92}}, "dielectric_response": {"method": "Perturbation theory in r²SCAN+rVV10 by our DFT code, on a shifted 2×2×2 mesh, with the ions' part from the harmonic modes at Γ. One soft mode can dominate that part in a cell.", "known_error": "These weren't themselves checked against measurements. In 356 oxide cells both constants were a median 2% above those of a method in VASP, whose static constant erred by about 25% against measured oxides. That one was 1.6 to 1.8 times too high for five of nine films with much La or Zr, and only 0.4 to 0.6 of the four highest measured constants, those of Nb₂O₅, SrTa₂O₆, LaLuO₃ and a bismuth borate.", "electronic_dielectric_constant": 2.39, "static_dielectric_constant": 5.62, "mean_born_charges_e": {"B": 2.25, "Ca": 2.37, "O": -1.63, "Si": 3.17}}, "notes_on_the_results": {"caution": ["In this cell, as last relaxed in r²SCAN+rVV10 by our DFT code, boron has only two neighbours within 2 Å at 1 of 16 sites. The learned potential's fast quench often leaves such atoms, which a real glass needn't have. In r²SCAN+rVV10, cells with them typically have a harmonic mode at 1,800 to 2,100 cm⁻¹, which cells without them lack."]}, "run_times": ["r²SCAN+rVV10 relaxation, perturbation theory with a field and Allen–Feldman sums in our DFT code (97 atoms): 389 s on 16 vCPUs (AMD EPYC)."]}